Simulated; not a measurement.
{"formula": "K2AgVS4", "space_group": "Fddd", "property": "the gap in a hybrid that is tuned to an exact condition in this crystal", "method": {"name": "an optimally tuned hybrid, starting from the crystal as relaxed in r²SCAN+rVV10", "program": "Our DFT code; Quantum ESPRESSO 7.5 and the patched development version 8.0dev_s227 for the tuning; Wannier90 4.0.3", "run_in": "an optimally tuned hybrid with spin–orbit coupling", "in_general": "It is a PBE-based variant of Wing et al.'s hybrid (arXiv:2012.03278). Exact exchange has a share 1/ε∞ at long range. At short range it is tuned until removing an electron from a valence Wannier function costs its level's depth. Elements beyond Ni bring spin–orbit coupling. On 16 simple solids' measured cells, ours missed measured gaps by 0.13 eV on average, 0.4 at worst, allowing for omitted zero-point motion. Quantum ESPRESSO gives the energies, Wannier90 the function, pydefect the images' term and our DFT code the bands. Our own scripts find the share and the function's level and spread, and take spin–orbit coupling and off-mesh edges from a simpler hybrid.", "caveats": ["With r²SCAN's permittivity in place of a hybrid's, this version's gaps lay 0.1 eV under the published method's on average in 16 solids, and 0.3 eV under at most."]}, "notes": ["The crystal as relaxed in r²SCAN+rVV10 was calculated, with no atom moved, in a hybrid based on PBE whose share of exact exchange changes smoothly with the distance between electrons, from one value to another, and is half-way at 1.3 Å. That distance, set by a range parameter of 0.2 per bohr, is held fixed. Quantum ESPRESSO and Wannier90 tuned the share, and our DFT code gave the bands."], "structure": {"origin_choice": 2, "cell": {"a": 5.765, "b": 12.811, "c": 21.943}, "sites": [["K", "16g", 0.125, 0.125, 0.443], ["Ag", "8a", 0.125, 0.125, 0.125], ["V", "8b", 0.125, 0.125, 0.625], ["S", "32h", 0.0787, 0.2733, 0.9332]], "relaxed_in": "r²SCAN+rVV10", "starting_structure": "a measured one from the Crystallography Open Database"}, "values": {"band_gap_by_the_optimally_tuned_hybrid_in_eV": 2.85, "excess_of_the_least_direct_gap_over_the_band_gap_by_the_optimally_tuned_hybrid_in_eV": 0.09, "tuned_share_of_exact_exchange_at_short_range_in_%": 23.4, "spread_of_the_Wannier_function_that_it's_tuned_on_in_Å²": 2.21}, "notes_on_the_results": {"notes": ["At long range the share is 21.7%, the inverse of the electronic permittivity, which by perturbation theory in r²SCAN is 4.61, the mean of the principal values 4.00, 4.28 and 5.55.", "The share at short range was tuned on a Wannier function of the topmost isolated valence bands (17 per formula unit). Of the functions nearest to S, which make up 86% of the levels near the valence top, it had the highest mean level in a first trial. Its centre is at S, and its spread is 2.21 Å².", "In exact theory, taking an electron out of the highest filled level costs just that level's depth. A solid's bands are too spread out to show whether a hybrid obeys this, so it is asked of the function. In a cell of 48 atoms, with 0.42 eV added for the hole's periodic images, taking the electron out cost 0.01 eV less than the depth at a share of 24%, and 0.11 eV less than the depth at a share of 29%. A straight line through those gives the tuned share, 23.4%. An error of a tenth in the images' term would move that by 2.1 points.", "Band gap in the tuned hybrid, with spin–orbit coupling: 2.85 eV, indirect, from a point near k = (0.49, 0, 0) to Γ. The least direct gap is 2.94 eV, at a point near k = (0.49, 0, 0). Without the coupling the band gap is the same. The change that the coupling makes was found on a coarser k-mesh. Here k is in the reciprocal axes of the conventional cell."]}, "run_times": {"this_calculation": ["Our DFT code, r²SCAN DFPT permittivity and Born charges with their ground state (16 atoms, 48 k-points, further k-points of its own for the field's response): 17 s on 16 vCPUs (Intel Xeon).", "pydefect, image-charge correction: 2 s on 4 vCPUs (AMD EPYC).", "Our DFT code, PBE-based global hybrid single point with band energies, 2 runs (16 atoms, bands at 5 k-points): 74 s (15 k-points) and 3.3 min (45 k-points) on 16 vCPUs.", "Our DFT code, range-separated hybrid single point, 2 runs (16 atoms): 31 s (15 k-points) and 3.5 min (45 k-points) on 16 vCPUs (AMD EPYC).", "Our DFT code, r²SCAN+SOC single point with band energies (16 atoms, 20 k-points, with a search for the band edges over many further k-points): 19 s on 16 vCPUs (Intel Xeon).", "Our DFT code, PBE-based global hybrid+SOC single point with band energies (16 atoms, 15 k-points, bands at 1 k-point): 3.9 min on 32 vCPUs (AMD EPYC)."]}}